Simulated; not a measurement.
{"material": "amorphous B₆₉C₃₁ at 2.101 g/cm³", "nominal_atomic_percent": {"B": 69.0, "C": 31.0}, "how_its_cells_were_made": "Learned potentials (NEPs) cooled 6 melts of about 100 atoms (starting temperature 2900 to 3300 K) at 6.3 to 29 K/ps, at the stated density. Of several coolings of each, the amorphous one of lowest energy was annealed by the learned potential PET-MAD. The amorphous ones were 6 from NEP89. VASP, in r²SCAN+rVV10 without spin, then relaxed each glass's atoms at 0 K. Springs hindered gas molecules from forming while it was hot. The density is an input. So fast a quench leaves far more dangling bonds than a real film has, and the composition may really crystallise or unmix.", "cell": "Number 5 of 6. One cell's values scatter about the glass's.", "atoms_in_the_cell": {"B": 68, "C": 31}, "structure": {"method": "A learned potential's quench, last relaxed in r²SCAN+rVV10 by our DFT code.", "cubic_cell_side_angstrom": 9.566, "positions_angstrom": {"B": [[2.32, 5.67, 0.39], [6.53, 2.67, 1.52], [7.3, 2.23, 8.44], [3.7, 5.7, 8.93], [2.36, 3.23, 8.48], [3.92, 0.71, 7.06], [2.2, 5.0, 8.31], [6.27, 4.57, 0.4], [8.71, 4.52, 0.92], [6.46, 8.12, 3.81], [1.0, 6.63, 0.38], [2.12, 1.24, 6.71], [4.96, 7.98, 9.14], [0.72, 9.14, 0.17], [0.43, 6.9, 6.08], [7.81, 4.55, 2.99], [1.93, 4.55, 4.35], [3.56, 1.73, 5.67], [7.1, 7.21, 5.22], [4.07, 1.44, 2.77], [3.85, 1.4, 0.1], [0.31, 7.34, 7.76], [4.62, 0.01, 5.02], [7.38, 3.88, 4.76], [9.41, 5.93, 4.59], [7.54, 6.68, 6.83], [1.71, 1.05, 1.1], [4.79, 5.42, 4.84], [9.5, 2.93, 7.34], [7.99, 6.47, 9.13], [6.59, 5.29, 7.38], [5.73, 3.83, 5.13], [0.75, 8.07, 2.13], [4.34, 4.82, 2.78], [0.15, 4.17, 2.74], [1.05, 1.78, 3.8], [3.59, 4.87, 1.18], [3.94, 4.32, 7.85], [4.99, 3.39, 3.58], [6.92, 3.78, 6.45], [7.25, 8.92, 5.35], [1.82, 4.07, 0.49], [8.72, 3.15, 3.88], [0.48, 4.24, 5.47], [3.5, 4.37, 4.13], [5.82, 6.6, 4.38], [1.04, 5.49, 7.1], [5.15, 4.63, 6.59], [5.65, 6.52, 6.23], [8.48, 1.29, 0.27], [8.12, 1.45, 5.94], [0.22, 2.13, 1.16], [2.07, 0.91, 4.85], [4.14, 3.2, 5.22], [2.62, 8.07, 8.2], [6.51, 1.42, 3.84], [4.13, 2.83, 8.62], [8.51, 8.95, 7.76], [3.29, 3.07, 0.58], [0.67, 1.34, 9.13], [6.64, 8.38, 1.3], [6.1, 4.82, 3.74], [8.21, 6.68, 2.16], [8.17, 4.96, 6.28], [4.68, 4.18, 9.56], [0.31, 6.56, 2.01], [0.33, 8.72, 6.07], [5.85, 0.76, 9.24]], "C": [[0.59, 1.21, 2.36], [5.56, 2.11, 2.74], [2.76, 9.06, 6.96], [1.66, 9.4, 5.99], [8.48, 9.5, 6.19], [7.22, 7.78, 2.47], [9.48, 4.36, 6.92], [3.21, 1.58, 1.41], [6.94, 1.81, 0.22], [9.02, 0.2, 9.01], [0.93, 9.44, 1.89], [8.4, 6.41, 5.58], [1.23, 5.66, 5.25], [7.82, 2.1, 4.5], [7.76, 2.48, 7.08], [8.25, 7.44, 7.97], [4.66, 7.56, 6.92], [4.18, 8.72, 6.29], [9.14, 5.67, 3.13], [7.3, 4.05, 1.53], [5.86, 8.88, 0.2], [4.62, 1.29, 8.38], [8.93, 6.13, 0.75], [3.55, 0.85, 4.2], [0.76, 3.38, 4.1], [4.0, 7.24, 8.31], [6.15, 0.03, 4.5], [1.27, 7.85, 8.93], [0.42, 3.69, 1.22], [6.88, 5.44, 8.89], [1.27, 2.14, 7.85]]}}, "density": {"method": "It's an input.", "g_per_cm3": 2.1}, "pressure": {"method": "The static pressure at that density, in r²SCAN+rVV10 by our DFT code.", "known_error": "It was within 1.5 GPa of VASP's in 19 films. It depends on the quench, and isn't a prediction of a deposited film's stress.", "gpa": -4.5}, "thermal_conductivity": {"method": "Calculated by the harmonic theory of Allen and Feldman, in r²SCAN+rVV10 without spin, by our plane-wave PAW DFT code. That relaxed the cell's atoms again at its volume, to 0.003 eV/Å, and found its force constants by perturbation theory, at 500 eV and the k-point (¼, ¼, ¼). They were interpolated to 4×4×4 wavevectors. The long-ranged forces of the Born charges are left out in this cell, where the filled and empty levels at that k-point, which may be a defect's, lie within 0.5 eV, and the levels there are smeared by 0.05 eV. A mode's diffusivity sums its couplings to the others by the heat flux, and we gave that sum's delta function a Gaussian's standard deviation of 2.1 meV, which is four spacings of the lower half of the modes. The modes have Bose–Einstein statistics, and the structure is frozen at every temperature. Anharmonicity, the long free paths of sound waves, any electrons' heat and a film's interfaces are left out.", "known_error": "It failed its check, and can read far too low. For 17 films of silicon nitride, silicon and carbon at room temperature, it gave a median 0.7 of the measured value, and 0.4 to 1.0 for eight in ten. It told them apart no better than one constant does. Hydrogenated silicon came out at a third of the measured value, and a bulk diamond-like carbon at under a tenth. Three carbon films read 0.8 to 1.5 at room temperature, and 0.4 to 0.9 at 100 K.", "cautions": ["Some of these results are doubtful; see the notes after them."], "at_300_k_w_per_m_k": 1.46, "along_x_y_and_z_at_300_k_w_per_m_k": [1.42, 1.47, 1.48], "by_temperature_w_per_m_k": {"100 K": 0.418, "150 K": 0.738, "200 K": 1.03, "250 K": 1.27, "300 K": 1.46, "400 K": 1.71, "500 K": 1.87, "600 K": 1.97}, "notes_on_the_results": {"cautions": ["In this cell, halving or doubling the Gaussian changes the value at 100 K by 29%."]}}, "run_times": ["r²SCAN+rVV10 relaxation, perturbation theory and Allen–Feldman sums in our DFT code (99 atoms): 274 s on 16 vCPUs (AMD EPYC)."]}